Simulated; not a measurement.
{"formula": "SiP", "space_group": "Cmc2_1", "property": "relaxed structure and ground state", "method": {"name": "PBEsol", "program": "dft", "in_general": "The crystal is relaxed with density functional theory in a plane-wave PAW code, using PBEsol, a GGA functional, with spin. DFT starts from a learned potential's guess (PET-MAD or PET-OMat) where that lies near the starting structure, and from the starting structure too where the guess goes far. A few collinear magnetic orders are tried wherever a moment survives, and the relaxation keeps the starting symmetry unless such an order lowers it. All this is at 0 K, for perfectly ordered crystals, without zero-point energy, spin–orbit coupling, a Hubbard U or long-range dispersion forces."}, "values": {"volume_Å3_per_atom": 20.32, "density_g_per_cm3": 2.41, "formation_energy_eV_per_atom": -0.151, "band_gap_eV": 1.1, "least_direct_gap_eV": 1.27, "magnetic_order": "none"}, "structure": {"cell": {"a": 3.503, "b": 20.405, "c": 13.647}, "sites": [["Si", "4a", 0, 0.0592, 0], ["Si", "4a", 0, 0.1708, 0.0415], ["Si", "4a", 0, 0.2021, 0.6147], ["Si", "4a", 0, 0.2046, 0.4432], ["Si", "4a", 0, 0.4319, 0.9273], ["Si", "4a", 0, 0.4345, 0.0988], ["P", "4a", 0, 0.0008, 0.6423], ["P", "4a", 0, 0.1141, 0.3473], ["P", "4a", 0, 0.2309, 0.8993], ["P", "4a", 0, 0.3112, 0.6447], ["P", "4a", 0, 0.344, 0.1946], ["P", "4a", 0, 0.459, 0.3969]], "relaxed_in": "PBEsol", "starting_structure": "a measured one from the Crystallography Open Database", "before_relaxation": {"space_group": "Cmc2_1", "cell": {"a": 3.526, "b": 20.563, "c": 13.666}, "sites": [["Si", "4a", 0, 0.06, 0], ["Si", "4a", 0, 0.1707, 0.0422], ["Si", "4a", 0, 0.2019, 0.6147], ["Si", "4a", 0, 0.2048, 0.443], ["Si", "4a", 0, 0.4326, 0.9279], ["Si", "4a", 0, 0.4358, 0.0994], ["P", "4a", 0, 0.0003, 0.6423], ["P", "4a", 0, 0.1138, 0.3497], ["P", "4a", 0, 0.231, 0.9001], ["P", "4a", 0, 0.3104, 0.6447], ["P", "4a", 0, 0.3445, 0.1928], ["P", "4a", 0, 0.4588, 0.3975]]}}, "measured": ["Measured at an unlisted temperature: a = 3.526 Å, b = 20.563 Å and c = 13.666 Å (Li et al., CrystEngComm, 2017; COD 7229436). The relaxed volume is 1.6% smaller. In the measured cell, the relaxed fractional coordinates put every atom within 0.04 Å of its measured place."], "notes_on_the_results": {"notes": ["Relaxed SiP: space group Cmc2_1, 24 atoms in the primitive cell, 20.32 Å³ per atom, 2.41 g/cm³", "Neighbours: Si1, Si2, Si3, Si4, Si5 and Si6 have 3 P at 2.26 to 2.30 Å and 1 Si at 2.34 to 2.35 Å [SiP₃, with angles of 101, 109 and 116°]. P1, P2, P3, P4, P5 and P6 have 3 Si at 2.26 to 2.30 Å.", "The strongest bonds, judged by their lengths, form layers, and the shortest contact between those is P–P at 3.61 Å.", "Formation energy: −0.151 eV per atom, from Si (space group Fd-3m) and black P (space group Cmce; measured enthalpies usually start from red P or else from white P, which lies higher).", "Magnetism: no moments survive from a start with parallel spins.", "Band gap (PBEsol): 1.10 eV, indirect, from a point near k = (0.07, 0.11, 0) to a point near k = (0.36, 0.89, 0). The least direct gap is 1.27 eV, at a point near k = (0, 0.22, 0). Here k is in the reciprocal axes of the conventional cell."]}, "run_times": {"this_calculation": ["PBEsol single point (24 atoms, 20 k-points, spin-polarised): 18 s on 4 vCPUs (AMD EPYC).", "PBEsol relaxation (24 atoms, 20 k-points, 9 steps): 80 s on 4 vCPUs (AMD EPYC).", "PBEsol relaxation (24 atoms, 135 k-points, 2 steps): 51 s on 16 vCPUs (Intel Xeon).", "PBEsol single point with band energies (24 atoms, 20 k-points, bands at 67 k-points): 14 s on 16 vCPUs (AMD EPYC).", "PBEsol single point with band energies, 3 runs (24 atoms, 20 k-points): from 12 s (bands at 15 k-points) to 18 s (bands at 26 k-points) on 4 vCPUs (AMD EPYC), summing to 42 s.", "Together these used 27 vCPU-minutes."]}}